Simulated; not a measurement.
{"series": "XPS lines: The electrode's outermost Ta site at interface 1, in a stack of amorphous Al₂O₃ between TaN(001) electrodes with 4.8 more O per nm², by what takes it", "what_changes": "what takes it. The atom with the hole differs too, as each member says", "about": "These values are gathered from the members' own records, and the series may have further members that aren't given here. A pair of members is compared in the methods that have both. The methods disagree on it if two put it in opposite orders, each by more than any stated margin, and it's otherwise too close to tell if one is within that margin. Signs are counted likewise. A percentage is null where the mean size is within the margin. Agreement between methods doesn't show that they're right.", "quantities": [{"quantity": "the change that the defect makes in an atom's N 1s binding energy, in eV", "methods_and_checks": ["XPS binding energies by ΔSCF in VASP 6.6.1, with plane waves to 420 eV and PAW potentials, in the meta-GGA r²SCAN, the meta-GGA LAK and the GGA PBEsol, each self-consistent. A binding energy is the total energy with one core electron taken from one atom, less the ground state's, with the atoms held. The valence electrons relax about the hole. The hole is spherical and has no spin, and the other core electrons are frozen, so there are no multiplets, spin–orbit splittings, satellites or widths. The structures were relaxed beforehand in our DFT code's r²SCAN. The runs have the one k-point (¼, ¼, 0), 0.2 eV of Gaussian smearing and no spin. The electron goes to the Fermi level, so the cell stays neutral. The hole's periodic images are removed by this study's own model of a Gaussian charge between grounded plates, with the oxide's calculated optical permittivity. The metal's electrons screen the hole, partly on its own atom, whose gain is counted in the bands within about 1 eV of the Fermi level. Holes are made only in the metal and within about 5.5 Å of it, since in so small a cell a further one and its images can pull the oxide's conduction band down to the Fermi level. The defect has the lowest form that a search found near its site, from starts that were built by rule or proposed by learned potentials. It's named as it was built, and its bonds show what it became. Only a few of the added and near atoms have a hole. Most near ones were picked for a bond to an added atom or for the largest change of their potential in our DFT code, so they aren't typical. The Fermi level sets its charge. Its own images are removed by that model too, with the static permittivity and a charge that is fitted to the far atoms' levels. Each binding energy is calculated as a difference from the same line in a gas, and put on an absolute scale by the measured N 1s at 405.56 eV in NH₃ (as given in Huang, J. Chem. Theory Comput., 20, 7990, 2024). A shift uses no measured value. Against measurements, this study's HSE06 values (r²SCAN's at metals) were off on average by 0.32 eV (28.4%) in 55 shifts of atoms at interfaces or defects (with the right sign in 50 of the 51 of 0.3 eV or more), 0.33 eV (12.1%) in 16 shifts between layers (with the right sign in 16 of the 16 of 0.3 eV or more) and 0.42 eV (42% of a typical shift of 1 eV) in 38 lines counted from another element's or from a metal's Fermi level. Our marks are 25% with nine right signs in ten for each of the first two groups, and 0.5 eV for the third. By those, the first misses. Without GeO₂'s values, whose miss led us to change Ge's PAW file, the first group was 0.29 eV (26.6%) off, and the first misses. 49 more measured values have no calculated one. A measured peak's assignment to a bonding is itself often inferred, and some were measured on another shell, as Ga's and Ge's 3d. As a test of the frozen core, HSE06's shifts between gas molecules were set against all-electron ΔSCF in PySCF: N 1s was, on average over 5 shifts, 0.07 eV (2%) off. Each value is one atom's, in one small model, and atoms of one bonding differ by a few tenths of an eV in a glass. The core is frozen but for the hole."], "members": [{"member": "Al in place of Ta (built at Ta130), 0.3 Å outside the electrode's outer plane at interface 1: N103, bonded to the added Al, with bonds to four Ta and one Al", "r²SCAN": -1.11, "LAK": -1.12, "PBEsol": -1.06}, {"member": "La in place of Ta (built at Ta130), 0.8 Å outside the electrode's outer plane at interface 1: N115, bonded to the added La, with bonds to four Ta and one La", "note": "With the defect, O235 lies 1.3 Å from its own site in the clean stack; 6 bonds beyond the defect's own atoms have formed or broken, so the changes include a rearrangement of the stack.", "r²SCAN": -0.6, "LAK": -0.61, "PBEsol": -0.58}, {"member": "La in place of Ta (built at Ta130), 0.8 Å outside the electrode's outer plane at interface 1: N127, bonded to the added La, with bonds to four Ta and one La", "note": "With the defect, O235 lies 1.3 Å from its own site in the clean stack; 6 bonds beyond the defect's own atoms have formed or broken, so the changes include a rearrangement of the stack.", "r²SCAN": -0.89, "LAK": -0.91, "PBEsol": -0.86}], "agreement": {"margin": 0.1, "all methods": {"on_each_member's_sign": {"agree": 3, "disagree": 0}, "on_each_pair's_order": {"agree": 3, "disagree": 0}}, "LAK against r²SCAN": {"on_each_member's_sign": {"agree": 3, "disagree": 0}, "on_each_pair's_order": {"agree": 3, "disagree": 0}, "mean_difference": -0.0133, "mean_absolute_difference_as_percent_of_the_mean_size": 1.5, "mean_absolute_difference_in_changes_between_members_as_percent_of_their_mean_size": 2.0}, "PBEsol against r²SCAN": {"on_each_member's_sign": {"agree": 3, "disagree": 0}, "on_each_pair's_order": {"agree": 3, "disagree": 0}, "mean_difference": 0.0333, "mean_absolute_difference_as_percent_of_the_mean_size": 3.8, "mean_absolute_difference_in_changes_between_members_as_percent_of_their_mean_size": 5.9}}}, {"quantity": "the change that the defect makes in an atom's O 1s binding energy, in eV", "methods_and_checks": ["XPS binding energies by ΔSCF in VASP 6.6.1, with plane waves to 420 eV and PAW potentials, in the meta-GGA r²SCAN, the meta-GGA LAK and the GGA PBEsol, each self-consistent. A binding energy is the total energy with one core electron taken from one atom, less the ground state's, with the atoms held. The valence electrons relax about the hole. The hole is spherical and has no spin, and the other core electrons are frozen, so there are no multiplets, spin–orbit splittings, satellites or widths. The structures were relaxed beforehand in our DFT code's r²SCAN. The runs have the one k-point (¼, ¼, 0), 0.2 eV of Gaussian smearing and no spin. The electron goes to the Fermi level, so the cell stays neutral. The hole's periodic images are removed by this study's own model of a Gaussian charge between grounded plates, with the oxide's calculated optical permittivity. The metal's electrons screen the hole, partly on its own atom, whose gain is counted in the bands within about 1 eV of the Fermi level. Holes are made only in the metal and within about 5.5 Å of it, since in so small a cell a further one and its images can pull the oxide's conduction band down to the Fermi level. The defect has the lowest form that a search found near its site, from starts that were built by rule or proposed by learned potentials. It's named as it was built, and its bonds show what it became. Only a few of the added and near atoms have a hole. Most near ones were picked for a bond to an added atom or for the largest change of their potential in our DFT code, so they aren't typical. The Fermi level sets its charge. Its own images are removed by that model too, with the static permittivity and a charge that is fitted to the far atoms' levels. Each binding energy is calculated as a difference from the same line in a gas, and put on an absolute scale by the measured O 1s at 539.9 eV in H₂O (as given in Huang, J. Chem. Theory Comput., 20, 7990, 2024). A shift uses no measured value. Against measurements, this study's HSE06 values (r²SCAN's at metals) were off on average by 0.32 eV (28.4%) in 55 shifts of atoms at interfaces or defects (with the right sign in 50 of the 51 of 0.3 eV or more), 0.33 eV (12.1%) in 16 shifts between layers (with the right sign in 16 of the 16 of 0.3 eV or more) and 0.42 eV (42% of a typical shift of 1 eV) in 38 lines counted from another element's or from a metal's Fermi level. Our marks are 25% with nine right signs in ten for each of the first two groups, and 0.5 eV for the third. By those, the first misses. Without GeO₂'s values, whose miss led us to change Ge's PAW file, the first group was 0.29 eV (26.6%) off, and the first misses. 49 more measured values have no calculated one. A measured peak's assignment to a bonding is itself often inferred, and some were measured on another shell, as Ga's and Ge's 3d. Of the shifts in the first two groups, O's 12 were 0.50 eV (32.1%) off. As a test of the frozen core, HSE06's shifts between gas molecules were set against all-electron ΔSCF in PySCF: O 1s was, on average over 15 shifts, 0.02 eV (1%) off. Each value is one atom's, in one small model, and atoms of one bonding differ by a few tenths of an eV in a glass. The core is frozen but for the hole."], "members": [{"member": "Al in place of Ta (built at Ta130), 0.3 Å outside the electrode's outer plane at interface 1: O235, bonded to the added Al, with bonds to three Al", "r²SCAN": 0.71, "LAK": 0.75, "PBEsol": 0.62}, {"member": "La in place of Ta (built at Ta130), 0.8 Å outside the electrode's outer plane at interface 1: O235, bonded to the added La, with bonds to two Al and one La", "note": "With the defect, O235 lies 1.3 Å from its own site in the clean stack; 6 bonds beyond the defect's own atoms have formed or broken, so the changes include a rearrangement of the stack.", "r²SCAN": -0.45, "LAK": -0.45, "PBEsol": -0.46}], "agreement": {"margin": 0.1, "all methods": {"on_each_member's_sign": {"agree": 2, "disagree": 0}, "on_each_pair's_order": {"agree": 1, "disagree": 0}}, "LAK against r²SCAN": {"on_each_member's_sign": {"agree": 2, "disagree": 0}, "on_each_pair's_order": {"agree": 1, "disagree": 0}, "mean_difference": 0.02, "mean_absolute_difference_as_percent_of_the_mean_size": 3.4, "mean_absolute_difference_in_changes_between_members_as_percent_of_their_mean_size": 3.4}, "PBEsol against r²SCAN": {"on_each_member's_sign": {"agree": 2, "disagree": 0}, "on_each_pair's_order": {"agree": 1, "disagree": 0}, "mean_difference": -0.05, "mean_absolute_difference_as_percent_of_the_mean_size": 8.6, "mean_absolute_difference_in_changes_between_members_as_percent_of_their_mean_size": 6.9}}}]}